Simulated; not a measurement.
{"formula": "LiVO2", "space_group": "R-3m", "property": "sound speeds, the Debye temperature, and rough estimates of the thermal conductivity", "method": {"name": "Christoffel's equation for sound, starting from the crystal as relaxed in RPBE", "program": "dft", "run_in": "RPBE", "by_quantity": ["Debye temperature, longitudinal speed of sound, transverse speed of sound: RPBE, from the elastic constants"], "in_general": "The elastic constants, from strained cells in the ground state's own method, give the speeds and the Debye temperature. Cahill's model gives the conductivity of a glass, and Slack's formula a rough one for the crystal, with no scattering calculated and the anharmonicity guessed from Poisson's ratio. In our test on 51 measured crystals, with r²SCAN's elastic constants, Slack's was typically off by a factor of 2.6, either way. The ground state's own program gives the stresses. Our own scripts fit the elastic constants to them, and apply the published formulas.", "caveats": ["The ground state's runs didn't search the filling of the open d or f shell, so a state of lower energy, perhaps with a gap, may have been missed."]}, "structure": {"cell": {"a": 2.904, "c": 15.063}, "sites": [["Li", "3a", 0, 0, 0], ["V", "3b", 0, 0, 0.5], ["O", "6c", 0, 0, 0.2442]], "relaxed_in": "RPBE", "starting_structure": "a calculated one from the Materials Project"}, "values": {"longitudinal_sound_speed_of_a_polycrystal_in_km/s": 7.23, "shear_sound_speed_of_a_polycrystal_in_km/s": 4.18, "Debye_mean_of_the_sound_speeds_in_km/s": 4.59, "highest_sound_speed_in_any_direction_in_km/s": 7.96, "lowest_sound_speed_in_any_direction_in_km/s": 3.34, "acoustic_impedance_of_a_polycrystal_in_MRayl": 29.4, "Debye_temperature_from_the_elastic_constants_in_K": 652, "least_lattice_thermal_conductivity_at_300_K_by_Cahill's_model_in_W/(m_K)": 1.51, "lattice_thermal_conductivity_at_300_K_by_Slack's_formula_in_W/(m_K)": null}, "notes_on_the_results": {"notes": ["Sound, from the elastic constants by the DFT code's RPBE: in a polycrystal 7.23 km/s lengthwise and 4.18 in shear, from a bulk modulus of 118 GPa, a shear modulus of 71.3 GPa and a density of 4.07 g/cm³. Its acoustic impedance is 29.4 MRayl.", "The three waves' speeds in km/s are 7.93, 4.88 and 3.34 along a; 7.39, 3.42 and 3.42 along c. Over all directions they range from 3.34 to 7.96.", "Debye temperature: 652 K, from a mean speed of 4.59 km/s, which is over the single crystal's directions and weights the slowest waves most.", "Cahill's model gives 1.51 W/(m K) at 300 K for the conductivity that its lattice would have as a glass, which is roughly the least that it could have.", "In RPBE it is a metal, whose electrons carry and scatter heat, so Slack's estimate is left out."]}, "run_times": {"this_calculation": ["RPBE relaxation in a fixed cell for the elastic constants, 9 runs (16 atoms, 1,584 k-points, spin-polarised): from 2.0 min (5 steps) to 20 min (8 steps) on 16 vCPUs, summing to 68 min."]}}